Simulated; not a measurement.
{"formula": "Zr2Al3", "space_group": "P4/m", "property": "Bader charges", "method": {"name": "r²SCAN, with Bader's analysis of the density", "program": "our DFT code", "known_error": "In our tests on over 100 crystals, our DFT code's and VASP's mean charges of an element differed by 0.01 e in the median, and by about 0.3 e at most, in perchlorates, where our DFT code's match a calculation with all the electrons."}, "notes": ["Sites are numbered by element in the order of the structure's list, and are given only where an element's atoms differ by 0.05 e or more.", "A Bader charge is not an oxidation state: in a salt it's usually smaller, and in an alloy it also counts how the atoms share the space.", "Our own script averages the atoms' charges, and gives any maximum of the density on a bond between two like atoms of a non-metal or metalloid to those atoms.", "Electrons between the atoms, as in an electride, count as an atom's unless the density has a maximum there."], "caution": "The crystal's structure or ground state is in some doubt; see the notes after the results.", "values": {"mean_charges_e": {"Zr": 0.83, "Al": -0.55}, "charges_of_unlike_sites_e": {"Al1": -0.31, "Al2": -0.64, "Al3": -0.59}, "mean_basin_volumes_Å3": {"Zr": 17.2, "Al": 19.5}}, "structure": {"cell": {"a": 6.651, "c": 4.198}, "sites": [["Zr", "4j", 0.1952, 0.3744, 0], ["Al", "1a", 0, 0, 0], ["Al", "1d", 0.5, 0.5, 0.5], ["Al", "4k", 0.0992, 0.6924, 0.5]], "relaxed_in": "r²SCAN", "starting_structure": "a calculated one from the Open Quantum Materials Database"}, "ground_state": {"method": "r²SCAN", "program": "our DFT code", "energy_above_hull_meV_per_atom": 61, "magnetic_order": "none"}, "notes_on_the_results": {"notes": ["The remaining notes are on the crystal's structure and ground state.", "Another structure of this formula, one from the Materials Project in space group Fdd2, lies 52 meV per atom below the crystal."]}, "run_times": {"this_property": ["Our DFT code, r²SCAN single point with Bader charges (10 atoms, 504 k-points): 42 s on 4 vCPUs (Intel Xeon)."]}}